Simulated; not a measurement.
{"formula": "Mg2Zn", "space_group": "P6_222", "property": "Bader charges", "method": {"name": "r²SCAN, with Bader's analysis of the density", "program": "our DFT code", "known_error": "In our tests on over 100 crystals, our DFT code's and VASP's mean charges of an element differed by 0.01 e in the median, and by about 0.3 e at most, in perchlorates, where our DFT code's match a calculation with all the electrons."}, "notes": ["Sites are numbered by element in the order of the structure's list, and are given only where an element's atoms differ by 0.05 e or more.", "A Bader charge is not an oxidation state: in a salt it's usually smaller, and in an alloy it also counts how the atoms share the space.", "Our own script averages the atoms' charges, and gives any maximum of the density on a bond between two like atoms of a non-metal or metalloid to those atoms.", "Electrons between the atoms, as in an electride, count as an atom's unless the density has a maximum there."], "values": {"mean_charges_e": {"Mg": 1.27, "Zn": -2.54}, "charges_of_unlike_sites_e": {"Mg1": 1.21, "Mg2": 1.33, "Zn1": -2.45, "Zn2": -2.63}, "mean_basin_volumes_Å3": {"Mg": 9.9, "Zn": 38.6}}, "structure": {"cell": {"a": 5.381, "c": 13.979}, "sites": [["Mg", "6f", 0.5, 0, 0.11], ["Mg", "6i", 0.167, 0.334, 0], ["Zn", "3b", 0, 0, 0.5], ["Zn", "3d", 0.5, 0, 0.5]], "relaxed_in": "r²SCAN", "starting_structure": "a calculated one from the Open Quantum Materials Database"}, "ground_state": {"method": "r²SCAN", "program": "our DFT code", "energy_above_hull_meV_per_atom": 7, "magnetic_order": "none"}, "run_times": {"this_property": ["Our DFT code, r²SCAN single point with Bader charges (18 atoms, 324 k-points): 1.7 min on 4 vCPUs (Intel Xeon)."]}}